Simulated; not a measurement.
{"material": "amorphous Ge₁₄Se₄₇Te₃₉", "nominal_atomic_percent": {"Ge": 14.0, "Se": 47.0, "Te": 39.0}, "how_its_cells_were_made": "A learned potential (a NEP) cooled 6 melts of about 100 atoms (starting temperature 1200 K) at 0.7 K/ps, under 0.3 GPa, and another, PET-MAD, annealed them. VASP, in r²SCAN+rVV10 without spin, then relaxed each glass's atoms and volume at 0 K. The melts were cooled under a load, which was chosen to bring six trial glasses near their measured densities. So fast a quench leaves more disorder than a real glass has, and the composition may really crystallise or unmix.", "cell": "Number 3 of 6. One cell's values scatter about the glass's.", "atoms_in_the_cell": {"Ge": 14, "Se": 47, "Te": 39}, "structure": {"method": "A learned potential's quench, last relaxed in r²SCAN+rVV10 by our DFT code.", "cubic_cell_side_angstrom": 14.851, "positions_angstrom": {"Ge": [[9.28, 13.76, 8.67], [8.22, 8.24, 5.54], [10.88, 5.11, 11.35], [8.56, 7.19, 12.77], [5.57, 4.95, 13.93], [0.0, 1.62, 4.34], [11.87, 12.16, 6.93], [0.5, 9.8, 12.04], [8.46, 2.63, 2.32], [14.37, 12.78, 5.19], [6.88, 4.81, 5.16], [13.84, 0.02, 13.37], [8.8, 8.72, 1.9], [13.17, 11.96, 13.99]], "Se": [[6.67, 7.76, 1.32], [12.56, 11.28, 4.82], [13.13, 9.83, 12.99], [0.68, 1.52, 6.63], [6.67, 2.8, 13.95], [0.66, 6.16, 8.2], [8.73, 4.58, 3.69], [3.54, 11.54, 1.81], [9.49, 10.2, 0.11], [11.92, 10.67, 8.8], [3.81, 5.32, 0.47], [11.94, 13.58, 12.76], [6.24, 2.43, 1.38], [0.44, 13.05, 13.96], [6.2, 7.11, 5.04], [1.41, 11.21, 5.32], [9.87, 6.59, 6.06], [2.13, 10.25, 13.71], [8.63, 9.97, 3.94], [12.66, 2.47, 4.32], [10.21, 3.58, 0.93], [13.56, 13.83, 7.16], [12.39, 11.77, 1.4], [4.87, 3.69, 4.57], [9.49, 3.24, 11.85], [13.68, 1.42, 0.47], [13.16, 4.63, 10.98], [9.68, 12.89, 6.49], [5.19, 5.95, 11.83], [1.6, 2.62, 3.01], [0.68, 11.41, 10.27], [8.67, 1.03, 4.06], [8.97, 11.95, 10.2], [0.04, 14.21, 3.38], [0.65, 7.63, 11.15], [7.65, 6.05, 0.0], [10.84, 6.73, 13.13], [8.24, 9.17, 7.74], [14.26, 1.56, 11.7], [3.93, 2.55, 11.98], [7.53, 4.33, 7.41], [10.08, 6.15, 9.43], [0.26, 5.07, 6.17], [10.39, 6.99, 2.15], [2.94, 8.71, 7.17], [11.13, 0.21, 9.39], [7.32, 0.18, 8.4]], "Te": [[7.56, 6.12, 10.59], [9.48, 14.38, 0.52], [7.84, 9.66, 13.07], [10.24, 2.19, 7.96], [4.04, 13.48, 13.0], [1.96, 5.83, 3.23], [0.13, 3.34, 13.85], [12.5, 8.44, 2.1], [11.9, 14.25, 1.86], [2.79, 1.07, 13.63], [3.71, 4.56, 6.69], [14.35, 9.97, 8.56], [13.94, 6.84, 4.6], [2.43, 2.56, 9.84], [3.04, 0.72, 6.06], [14.73, 4.88, 1.51], [0.76, 10.17, 3.02], [4.85, 9.65, 10.45], [5.74, 14.09, 10.38], [7.91, 13.42, 12.01], [4.67, 10.28, 5.87], [14.2, 7.32, 0.19], [7.9, 13.78, 2.79], [12.4, 3.38, 6.8], [1.43, 0.01, 9.9], [3.15, 13.6, 8.03], [12.01, 8.0, 6.18], [5.97, 11.45, 1.05], [2.75, 8.33, 2.45], [1.95, 6.37, 13.09], [12.96, 6.23, 8.91], [6.39, 10.97, 7.98], [3.89, 8.42, 13.06], [5.92, 14.06, 0.17], [10.99, 2.37, 13.71], [3.39, 13.59, 3.57], [5.37, 3.18, 8.38], [4.55, 7.53, 8.69], [5.59, 13.19, 5.03]]}}, "density": {"method": "The volume that VASP's r²SCAN+rVV10 gave after the learned potential's quench.", "known_error": "It was about 4% under the measured density in 32 chalcogenide glasses and films.", "g_per_cm3": 4.92}, "thermal_conductivity": {"method": "Calculated by the harmonic theory of Allen and Feldman, in r²SCAN+rVV10 without spin, by our plane-wave PAW DFT code. That relaxed the cell's atoms again at its volume, to 0.003 eV/Å, and found its force constants by perturbation theory, at 300 eV and Γ. They were interpolated to 4×4×4 wavevectors. The long-ranged forces of the Born charges are left out in this cell, where the filled and empty levels at that k-point, which may be a defect's, lie within 0.5 eV, and the levels there are smeared by 0.05 eV. A mode's diffusivity sums its couplings to the others by the heat flux, and we gave that sum's delta function a Gaussian's standard deviation of 0.31 meV, which is four spacings of the lower half of the modes. The modes have Bose–Einstein statistics, and the structure is frozen at every temperature. Anharmonicity, the long free paths of sound waves, any electrons' heat and a film's interfaces are left out.", "known_error": "It usually reads low, and it failed its check on changes. For about 35 chalcogenide glasses and films at room temperature, it gave a median of about 0.75 of the measured value, and 0.6 to 1.15 for eight in ten. Most bulk selenides read about 0.7, as did Ge₂Sb₂Te₅, the best-measured film, while one laboratory's films and two Te-rich glasses mostly read high. It followed the changes among bulk Ge–Ga–Se glasses, but among like tellurides it did worse than assuming none. Other temperatures are unchecked, and many such glasses soften or crystallise below 600 K.", "cautions": ["Some of these results are doubtful; see the notes after them."], "at_300_k_w_per_m_k": 0.139, "along_x_y_and_z_at_300_k_w_per_m_k": [0.163, 0.125, 0.129], "by_temperature_w_per_m_k": {"100 K": 0.132, "150 K": 0.136, "200 K": 0.138, "250 K": 0.139, "300 K": 0.139, "400 K": 0.14, "500 K": 0.14, "600 K": 0.14}, "notes_on_the_results": {"cautions": ["In this cell, some interpolated modes away from Γ are imaginary, and are left out.", "In this cell, halving or doubling the Gaussian changes the value at 300 K by 13%.", "In this cell, halving or doubling the Gaussian changes the value at 100 K by 15%."]}}, "run_times": ["r²SCAN+rVV10 relaxation, perturbation theory and Allen–Feldman sums in our DFT code (100 atoms): 3,251 s on 16 vCPUs (AMD EPYC)."]}